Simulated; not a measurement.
{"formula": "CsRbPbS2", "space_group": "C2/m", "property": "effective masses", "method": {"name": "r²SCAN+rVV10 without spin–orbit coupling or phonons, as the bare bands' conductivity masses, averaged over each edge's carriers at 300 K", "program": "The DFT code and BoltzTraP2 26.3.1", "known_error": "In our tests against HSE06 with spin–orbit coupling, r²SCAN's mean masses were 8% off for the electrons of 12 semiconductors and 13% off for the holes of nine, which were mostly too light."}, "notes": ["A carrier's mass is the harmonic mean over directions.", "The distance to the next band is the least at one k-point, among the states within 0.1 eV of the edge.", "Spin–orbit coupling on its heavy atoms can change the masses markedly.", "Coordinates of k are in the reciprocal axes of the conventional cell."], "caution": "The crystal's structure or ground state is in some doubt; see the notes after the results.", "values": {"electron_mass_mₑ": 0.6, "electron_masses_by_direction_mₑ": {"along b": 0.23, "at 16° from the normal to the bc plane": 3.0, "at 16° from c": 4.1}, "electron_density_of_states_mass_mₑ": 1.1, "effective_density_of_conduction_states_at_300_K_per_cm3": 2.9e+19, "conduction_bottom_at": "zone-boundary point k = (1, 0, −0.5)", "distance_to_the_next_conduction_band_eV": 1.43, "hole_mass_mₑ": 1.8, "hole_masses_by_direction_mₑ": {"along b": 0.81, "at 2° from c": 2.8, "at 2° from the normal to the bc plane": 15}, "hole_density_of_states_mass_mₑ": 3.8, "effective_density_of_valence_states_at_300_K_per_cm3": 1.8e+20, "valence_top_at": "near k = (1, 0.2, 0)", "distance_to_the_next_valence_band_eV": 0.26}, "structure": {"cell": {"a": 16.801, "b": 4.423, "c": 11.296, "beta": 102.09}, "sites": [["Cs", "4i", 0.1298, 0, 0.1194], ["Rb", "4i", 0.1627, 0, 0.5684], ["Pb", "4i", 0.4901, 0, 0.3305], ["S", "4i", 0.0594, 0, 0.8097], ["S", "4i", 0.3555, 0, 0.652]], "relaxed_in": "r²SCAN+rVV10", "starting_structure": "a calculated one from the Alexandria database"}, "ground_state": {"method": "r²SCAN+rVV10", "program": "dft", "energy_above_hull_meV_per_atom": 79, "magnetic_order": "none"}, "notes_on_the_results": {"notes": ["The remaining notes are on the crystal's structure and ground state.", "Spin–orbit coupling narrows the gap in r²SCAN+rVV10 little, if at all. In our tests on such compounds of Pb, Bi or Po, that gap was typically 20 to 30% narrower than HSE06's, which may itself be too wide."]}, "run_times": {"this_property": ["r²SCAN+rVV10 single point with band energies, 6 runs (10 atoms, 25 k-points): from 9 s (bands at 36 k-points) to 32 s (bands at 320 k-points) on 16 vCPUs (Intel Xeon), summing to 2.1 min.", "BoltzTraP2, band interpolation and Boltzmann transport (10 atoms, 4 bands, 752 irreducible k-points): 13 s on 4 vCPUs (AMD EPYC).", "Together these used 35 vCPU-minutes."]}}